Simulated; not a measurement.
{"formula": "PrFe4P12", "space_group": "Im-3", "property": "relaxed structure and ground state", "method": {"name": "PBE+D3", "program": "our DFT code", "in_general": "The crystal is relaxed with density functional theory in our DFT code, a plane-wave PAW code, using PBE+D3, with spin. That is PBE, a GGA functional, with the D3(BJ) correction for dispersion forces. DFT starts from a learned potential's guess (PET-MAD or PET-OMat) where that lies near the starting structure, and from the starting structure too where the guess goes far. A few collinear magnetic orders are tried wherever a moment survives, and the relaxation keeps the starting symmetry unless such an order lowers it. All this is at 0 K, for perfectly ordered crystals, without zero-point energy, spin–orbit coupling or a Hubbard U.", "caveats": ["Holding 4f in the core can leave false steps in formation energy against La and Lu, which keep it in the valence. We haven't measured them in PBE+D3. A frozen 4f shell overstates the lanthanides' contraction. In our r²SCAN tests against measured cells, insulators' volumes were typically 2% too large with Pr or Nd and 1 to 2% too small with Dy to Tm, against 0.5% too large with Y, La or Lu.", "Our PAW files hold the 4f electrons of Pr in the core, as those of a trivalent ion, so its 4f moments and levels are left out unless a method treats that shell by name."]}, "notes": ["Pr is calculated as trivalent, with its 4f electrons held in the core, so their moment and levels are left out. Its PAW file is pslibrary's, regenerated by Quantum ESPRESSO 7.5's atomic code with an added f projector that was set by agreement with VASP.", "Holding 4f in the core can leave false steps in formation energy against La and Lu, which keep it in the valence. We haven't measured them in PBE+D3. A frozen 4f shell overstates the lanthanides' contraction. In our r²SCAN tests against measured cells, insulators' volumes were typically 2% too large with Pr or Nd and 1 to 2% too small with Dy to Tm, against 0.5% too large with Y, La or Lu."], "structure": {"cell": {"a": 7.733}, "sites": [["Pr", "2a", 0, 0, 0], ["Fe", "8c", 0.25, 0.25, 0.25], ["P", "24g", 0, 0.1521, 0.3534]], "relaxed_in": "PBE+D3", "starting_structure": "a measured one from the Crystallography Open Database", "before_relaxation": {"space_group": "Im-3", "cell": {"a": 7.813}, "sites": [["Pr", "2a", 0, 0, 0], ["Fe", "8c", 0.25, 0.25, 0.25], ["P", "24g", 0, 0.1508, 0.3521]]}}, "values": {"volume_Å3_per_atom": 13.6, "density_g_per_cm3": 5.28, "formation_energy_eV_per_atom": -0.738, "band_gap_eV": 0.0, "magnetic_order_without_4f_moments": "none"}, "measured": ["Measured at an unlisted temperature: a = 7.813 Å (Journal of Alloys and Compounds 323, 516, 2001; COD 1526596). The relaxed volume is 3.0% smaller. In the measured cell, the relaxed fractional coordinates put every atom within 0.02 Å of its measured place."], "notes_on_the_results": {"notes": ["Relaxed PrFe₄P₁₂: space group Im-3, 17 atoms in the primitive cell, 13.60 Å³ per atom, 5.28 g/cm³", "Neighbours: Pr has 12 P at 2.98 Å and 8 Fe at 3.35 Å [distorted PrP₁₂ icosahedron]. Fe has 6 P at 2.22 Å and 2 Pr at 3.35 Å [FeP₆ octahedron, angles 82 to 98°]. P has 2 Fe at 2.22 Å, 2 P at 2.27 and 2.35 Å and 1 Pr at 2.98 Å. The shortest Fe–Fe distance is 3.87 Å.", "Formation energy: −0.738 eV per atom, from double hcp Pr (space group P6_3/mmc), ferromagnetic bcc Fe (space group Im-3m) and black P (space group Cmce; measured enthalpies start from red P or else from white P, which lies higher).", "Magnetism: no moments. No lower state came from starting with parallel or opposed spins. Pr's 4f moment is left out, since its 4f electrons are held in the core.", "Band gap (PBE+D3): none, so it is a metal. The density of states at the Fermi level, averaged over about 0.1 eV, is 0.36 per eV per atom."]}, "run_times": {"this_calculation": ["Our DFT code, PBE+D3 single point, 8 runs: from 6 s (17 atoms, 6×6×6 k-mesh, light settings) to 74 s (17 atoms, 5×5×5 k-mesh, spin-polarised, light settings) on 4 vCPUs (Intel Xeon), summing to 3.9 min.", "Our DFT code, PBE+D3 single point, 2 runs (spin-polarised, light settings): 19 s (34 atoms, 54 k-points) and 30 s (17 atoms, 5×5×5 k-mesh) on 16 vCPUs (Intel Xeon).", "Our DFT code, PBE+D3 relaxation (17 atoms, 6×6×6 k-mesh, 4 steps): 15 s on 16 vCPUs (Intel Xeon).", "Our DFT code, PBE+D3 single point with band energies (17 atoms, 6×6×6 k-mesh, bands at 57 k-points): 49 s on 4 vCPUs (Intel Xeon).", "s-dftd3, D3 dispersion energies at several volumes (17 atoms): 1 s on 4 vCPUs (AMD EPYC).", "Together these used 36 vCPU-minutes."]}}